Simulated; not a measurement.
{"formula": "Rb2TeI6", "space_group": "Fm-3m", "property": "a calculation that gave no result", "of": "the gap in a hybrid that is tuned to an exact condition in this crystal", "method": {"name": "an optimally tuned hybrid, starting from the crystal as relaxed in r²SCAN+rVV10", "program": "Our DFT code; Quantum ESPRESSO 7.5 and the patched development version 8.0dev_s227 for the tuning; Wannier90 4.0.3", "in_general": "It is a PBE-based variant of Wing et al.'s hybrid (arXiv:2012.03278). Exact exchange has a share 1/ε∞ at long range. At short range it is tuned until removing an electron from a valence Wannier function costs its level's depth. Elements beyond Ni bring spin–orbit coupling. On 16 simple solids' measured cells, ours missed measured gaps by 0.13 eV on average, 0.4 at worst, allowing for omitted zero-point motion. Quantum ESPRESSO gives the energies, Wannier90 the function, pydefect the images' term and our DFT code the bands. Our own scripts find the share and the function's level and spread, and take spin–orbit coupling and off-mesh edges from a simpler hybrid."}, "notes": ["Its times may leave out other runs that it had begun."], "structure": {"cell": {"a": 11.579}, "sites": [["Rb", "8c", 0.25, 0.25, 0.25], ["Te", "4a", 0, 0, 0], ["I", "24e", 0.2535, 0, 0]], "relaxed_in": "r²SCAN+rVV10", "starting_structure": "a calculated one from the Materials Cloud three-dimensional crystals database, as copied in the data set Massive Atomic Diversity"}, "notes_on_the_results": {"notes": ["The Wannier function is too spread out for the tuning's supercell."]}, "run_times": {"this_calculation": ["Our DFT code, r²SCAN DFPT permittivity and Born charges with their ground state (9 atoms, 4×4×4 k-mesh, further k-points of its own for the field's response): 15 s on 16 vCPUs (AMD EPYC)."]}}